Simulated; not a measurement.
{"formula": "AsS2", "space_group": "C2", "property": "orbital make-up of the electronic states", "method": {"name": "r²SCAN+rVV10, with Löwdin's projections of the states", "program": "our DFT code", "known_error": "In our tests on 61 crystals, our DFT code and VASP agreed within 0.05 eV on a centre and 1 point on a share nine times in ten, but another choice of orbitals often changes a share by 10 to 60% of itself, and typically moves a centre by 0.1 eV, or by 0.3 for an early metal's d and 0.7 for a metal's p."}, "notes": ["Our DFT code projects the states on free atoms' orbitals, made orthogonal by Löwdin's method, and our own script averages over energy, so counts and shares are approximate.", "A shell's centre is the mean energy of the middle 80% of its filled states, over all its element's atoms, and its marks are the means around their 10% and 90% points. Its count includes its share of the bonds, so a formally empty shell has one too.", "Energies are from the valence-band top, and states are counted down to −17 eV. A shell may have gaps between its marks, so its centre is a mean and needn't be a level. Weight in a distant band can pull a mark far out, and the centre too.", "The shares of the highest filled and the lowest empty state are means over any states that are degenerate with them. Those within 0.3 eV can differ, since a flatter band nearby can outweigh that state.", "The rest of the states lies in shells that aren't named, such as most elements' outer s, or in no orbital, as between the atoms.", "The remaining notes are on the crystal's structure and ground state.", "The gap in r²SCAN+rVV10 is typically 20 to 30% too narrow, by our tests."], "structure": {"cell": {"a": 14.36, "b": 4.114, "c": 11.344, "beta": 122.79}, "sites": [["As", "4c", 0.1321, 0, 0.4415], ["As", "4c", 0.1837, 0.9013, 0.0598], ["S", "4c", 0.031, 0.2404, 0.9368], ["S", "4c", 0.0848, 0.3411, 0.5635], ["S", "4c", 0.1711, 0.7656, 0.8589], ["S", "4c", 0.207, 0.3655, 0.3583]], "relaxed_in": "r²SCAN+rVV10", "starting_structure": "a calculated one from the Open Quantum Materials Database"}, "values": {"filled_shells": {"As 4s": {"electrons_per_atom": 1.8, "centre_eV": -10.19, "lower_mark_eV": -15.3, "upper_mark_eV": -2.4}, "As 4p": {"electrons_per_atom": 2.7, "centre_eV": null, "lower_mark_eV": null, "upper_mark_eV": -1.2}, "S 3p": {"electrons_per_atom": 4.3, "centre_eV": -3.1, "lower_mark_eV": -7.6, "upper_mark_eV": -0.8}}, "shares_within_0.3_eV_of_the_valence_band_top_percent": {"S 3p": 82, "As 4p": 11, "As 4s": 3, "the rest": 4}, "shares_within_0.3_eV_of_the_conduction_band_bottom_percent": {"As 4p": 47, "S 3p": 35, "As 4s": 3, "the rest": 15}, "shares_of_the_highest_filled_state_percent": {"S 3p": 83, "As 4p": 11, "As 4s": 3, "the rest": 3}, "shares_of_the_lowest_empty_state_percent": {"S 3p": 41, "As 4p": 41, "As 4s": 3, "the rest": 16}}, "ground_state": {"method": "r²SCAN+rVV10", "program": "our DFT code", "energy_above_hull_meV_per_atom": 16, "magnetic_order": "none"}, "notes_on_the_results": {"notes": ["Part of As 4p lies far down, among the s bands, which pull its lower mark down to −12.3 eV, and can pull its centre too, which comes out at −4.47 eV, so neither is given as a value."]}, "run_times": {"this_property": ["Our DFT code, r²SCAN+rVV10 single point with density of states (12 atoms, 7×7×7 k-mesh, 15×15×15 k-mesh for the density of states): 2.6 min on 16 vCPUs (AMD EPYC)."]}}